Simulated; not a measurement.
{"material": "amorphous SiO₂/largely crystalline HfO₂ with an oxide layer of 50% Bi and 50% Sn, at 3.6×10¹⁴ cations/cm²", "family": "thinner and thicker dipole layers between amorphous silica and largely crystalline hafnia", "design": {"dopant": "Bi", "codopant": "Sn", "share": 50, "cations": 4}, "added_cations_1e14_per_cm2": {"Bi": 1.81, "Sn": 1.81}, "method": "Learned potentials made this structure. NEP89 quenched the two films, and PET-MAD relaxed them, and then, with every mass set to 25 u, melted the middle of the stack at 5000 K, held it at 3200 K for 4.5 ps, cooled it to 1400 K in 9 ps and then to 100 K, and relaxed it. r²SCAN at 500 eV (PAW, Γ point, dipole correction) then relaxed it for up to 12 steps, towards 0.12 eV/Å. Atoms tagged 0 stayed where the potentials put them, and those tagged 2 moved as one body. The undoped stacks' and crystalline oxides' values were calculated beforehand in the DFT code, with the same PAW files. A threshold shift is the vacuum step of a blank, which is the same stack with a layer of HfO₂, less this stack's. The blank's layer has as many cations as this one. What HSE06 adds to the blank is taken from a blank with eight. No cell was tested for whether bonds still join the silica to the hafnia.", "check_against_measurements": "At this dose the method failed its check. With La, Al and Y, mean shifts from the blank were 0.165 V off, where predicting no shift gives 0.166, though the three came out in the measured order. From the stack with no layer, which wasn't the check's zero, they were 0.05 V off. The measured values were interpolated or scaled from other doses, and the other elements and quantities are unchecked at this one. No measured shift was compared for Bi. No measured shift was compared for Sn.", "limits": "There is no silicon channel, gate metal or fixed charge, and the layer was put at the interface by hand. The potentials have no explicit long-range electrostatics. PET-MAD's energies favour large dipoles more than r²SCAN's do, so it probably exaggerates differences between layers. The slab's free faces can set its gap. The melt's height is fixed by an assumed volume for each oxide, which the added thickness mostly repeats.", "note": "This is one small glass. Its step scatters from glass to glass by 0.6 to 1.2 V, depending on the layer, so only the mean of many is a prediction. A state's shares are as the DFT code divides it among the atoms, and another division would give other shares.", "zero_of_the_shifts": "The blank only adds HfO₂ to HfO₂, which should shift nothing, yet its vacuum step lies 0.21 ± 0.05 V from that of the stack with no layer, for an unknown cause. So the zero of these shifts is unsure by about that much, and those from the blank were mostly more negative than the measured ones. This layer's mean shift is negative from the blank and positive from the stack with no layer, so the calculation doesn't show which way it moves a threshold.", "threshold_shift_of_all_cells_V": {"mean": -0.192, "standard_error": 0.061, "cells": 123, "mean_from_the_stack_with_no_layer": 0.01}, "r2SCAN": {"vacuum_step_hafnia_less_silica_eV": -1.27, "slab_gap_eV": 2.931, "highest_filled_state_shares": {"O": 0.95, "Si": 0.0, "Hf": 0.05, "Bi": 0.0, "Sn": 0.0}, "lowest_empty_state_shares": {"O": 0.55, "Si": 0.04, "Hf": 0.02, "Bi": 0.0, "Sn": 0.39}, "threshold_shift_V": -0.121, "largest_force_left_eV_per_angstrom": 0.109, "dopants": {"Bi": {"effective_coordination_number": 3.02, "oxygen_bond_angstrom": 2.142, "share_of_its_oxygens_on_Si": 0.67, "share_of_its_oxygens_on_Hf": 0.33}, "Sn": {"effective_coordination_number": 4.4, "oxygen_bond_angstrom": 1.987, "share_of_its_oxygens_on_Si": 0.88, "share_of_its_oxygens_on_Hf": 0.25}}, "Si_O_Si_bridges": 37, "oxygens_on_one_Si": 22, "O_O_bonds": 0}, "structure_from_the_learned_potentials": {"cell_angstrom": [10.5, 10.5, 29.0], "elements": "O O O O O O O O O O Si O O Si O Si O Si Si Si O O Si O Si Si O O O O O O O O O Si Si Si Si O O O O Si Si Si Si O O O O O O Si O Si Si Si O Si Si O O O Si O O O O O O O O O Hf O O Hf O O O O Hf Hf O Hf Hf O O O O O O O Hf Hf Hf O O O Hf O O O O Hf O O O O O Hf Hf O O O O Hf O O O Hf Hf O O Hf Hf O O O Hf O Hf O O Hf Hf O Hf O Hf O O O O O O Bi Bi Sn O O O O Sn", "tags": "11111101011001100110110011000111111010000000110010101101010001010100000021221212222211112112111112211221111222121222221121212211222221111121221111111111111", "positions_angstrom": [[3.636, 4.164, 12.731], [7.858, 2.584, 13.319], [7.49, 9.522, 12.742], [1.397, 0.454, 10.279], [8.963, 4.703, 11.815], [10.179, 1.264, 13.729], [4.453, 9.65, 7.207], [9.756, 9.946, 11.378], [8.537, 1.467, 6.758], [8.592, 7.171, 10.917], [3.404, 2.572, 12.858], [7.376, 3.233, 5.445], [0.946, 4.693, 7.447], [2.204, 3.587, 17.147], [5.863, 8.183, 10.975], [6.876, 3.673, 9.369], [5.668, 2.308, 6.97], [6.004, 9.427, 12.002], [1.662, 2.009, 10.656], [7.638, 4.477, 6.486], [7.305, 4.966, 10.16], [6.99, 2.134, 9.872], [7.037, 1.801, 6.231], [3.736, 7.984, 9.266], [0.56, 2.56, 13.336], [10.454, 10.281, 9.966], [4.227, 7.091, 6.859], [0.634, 2.072, 7.039], [2.06, 8.692, 7.34], [10.214, 7.198, 13.426], [2.955, 4.066, 15.795], [8.081, 5.571, 18.047], [4.949, 9.441, 13.216], [0.583, 2.608, 11.703], [7.918, 5.114, 14.179], [10.15, 5.696, 7.471], [8.727, 3.26, 16.657], [1.544, 3.213, 7.776], [5.978, 0.838, 9.618], [6.539, 0.26, 5.854], [0.088, 8.867, 9.173], [5.784, 6.479, 8.836], [7.687, 3.846, 7.984], [4.573, 2.698, 8.096], [4.828, 5.253, 12.532], [4.951, 7.177, 10.062], [0.469, 8.68, 7.591], [9.09, 5.178, 6.346], [4.467, 6.107, 11.195], [5.279, 3.87, 9.011], [4.866, 5.979, 14.006], [10.352, 9.984, 6.815], [3.133, 2.035, 11.356], [9.096, 8.617, 16.388], [9.738, 0.863, 8.946], [7.764, 4.139, 12.86], [5.798, 6.813, 7.229], [8.734, 5.651, 10.438], [4.536, 1.378, 9.052], [9.944, 0.983, 7.345], [3.575, 8.362, 7.677], [7.754, 8.259, 17.362], [6.461, 5.6, 6.4], [2.108, 2.209, 13.768], [6.073, 9.755, 7.07], [5.802, 0.224, 11.076], [9.519, 5.755, 8.964], [6.605, 8.215, 6.918], [3.15, 3.108, 7.436], [6.627, 10.364, 8.486], [1.504, 2.949, 9.364], [10.481, 7.232, 7.074], [4.66, 1.34, 21.737], [1.516, 4.899, 17.793], [1.158, 8.062, 23.127], [1.155, 9.316, 21.544], [6.456, 7.96, 19.705], [6.406, 5.477, 22.026], [1.254, 7.317, 17.953], [1.16, 6.59, 21.739], [6.406, 4.102, 23.497], [8.154, 9.318, 21.544], [9.907, 5.479, 22.027], [4.659, 2.81, 23.128], [2.452, 9.549, 17.615], [10.032, 0.978, 17.943], [8.356, 0.884, 14.321], [9.729, 7.826, 19.275], [8.157, 6.593, 21.737], [3.46, 2.999, 18.155], [2.909, 8.077, 19.75], [1.16, 4.064, 21.547], [6.326, 5.303, 19.86], [6.388, 10.479, 19.846], [4.71, 4.034, 19.428], [1.057, 8.991, 19.19], [3.07, 6.657, 18.347], [2.909, 1.662, 23.554], [2.907, 4.103, 23.505], [6.502, 0.809, 15.513], [8.043, 4.135, 19.497], [9.902, 1.664, 23.554], [2.909, 6.914, 23.555], [10.176, 9.539, 17.258], [9.132, 2.88, 18.263], [6.436, 6.772, 18.179], [1.352, 2.185, 17.078], [6.407, 9.354, 23.502], [8.158, 1.345, 21.728], [4.657, 6.592, 21.735], [9.684, 4.534, 16.359], [9.905, 0.228, 22.028], [2.821, 0.871, 18.083], [6.406, 6.911, 23.554], [9.907, 6.913, 23.553], [4.663, 9.317, 21.542], [4.654, 4.065, 21.546], [2.907, 0.228, 22.027], [3.246, 5.368, 19.847], [3.372, 0.283, 19.918], [1.156, 1.34, 21.744], [4.694, 9.296, 19.408], [4.659, 8.062, 23.126], [4.674, 1.957, 13.662], [2.908, 9.355, 23.496], [8.157, 2.812, 23.123], [6.507, 1.367, 17.649], [4.69, 7.831, 17.84], [8.157, 4.069, 21.541], [6.412, 1.661, 23.551], [8.156, 8.062, 23.128], [9.906, 4.105, 23.498], [6.41, 0.225, 22.026], [0.188, 4.01, 13.944], [9.62, 10.5, 19.869], [10.186, 6.044, 18.111], [8.115, 9.242, 19.408], [4.898, 5.305, 17.651], [1.157, 2.813, 23.131], [7.115, 3.239, 16.668], [2.908, 5.475, 22.031], [9.902, 9.355, 23.499], [9.704, 7.082, 16.162], [6.343, 2.786, 19.158], [9.807, 5.107, 19.856], [1.115, 0.614, 19.046], [6.22, 4.411, 12.38], [4.588, 0.197, 14.818], [5.002, 4.388, 15.442], [9.1, 8.381, 12.348], [4.832, 0.337, 17.726], [9.156, 1.816, 16.022], [8.778, 9.44, 15.041], [8.066, 0.297, 17.947], [9.765, 5.642, 14.593]]}, "structure_after_r2SCAN": {"cell_angstrom": [10.5, 10.5, 29.0], "elements": "O O O O O O O O O O Si O O Si O Si O Si Si Si O O Si O Si Si O O O O O O O O O Si Si Si Si O O O O Si Si Si Si O O O O O O Si O Si Si Si O Si Si O O O Si O O O O O O O O O Hf O O Hf O O O O Hf Hf O Hf Hf O O O O O O O Hf Hf Hf O O O Hf O O O O Hf O O O O O Hf Hf O O O O Hf O O O Hf Hf O O Hf Hf O O O Hf O Hf O O Hf Hf O Hf O Hf O O O O O O Bi Bi Sn O O O O Sn", "tags": "11111101011001100110110011000111111010000000110010101101010001010100000021221212222211112112111112211221111222121222221121212211222221111121221111111111111", "positions_angstrom": [[3.766, 4.159, 12.79], [7.937, 2.664, 13.191], [7.476, 9.55, 12.647], [1.435, 0.459, 10.256], [9.034, 4.771, 11.764], [10.28, 1.318, 13.707], [4.453, 9.65, 7.207], [9.8, 9.987, 11.38], [8.537, 1.467, 6.758], [8.562, 7.229, 10.906], [3.5, 2.562, 12.839], [7.376, 3.233, 5.445], [0.946, 4.693, 7.447], [2.259, 3.844, 16.975], [5.856, 8.152, 10.954], [6.876, 3.673, 9.369], [5.668, 2.308, 6.97], [5.986, 9.403, 11.964], [1.712, 2.01, 10.644], [7.638, 4.477, 6.486], [7.315, 4.972, 10.15], [6.986, 2.134, 9.879], [7.037, 1.801, 6.231], [3.736, 7.984, 9.266], [0.668, 2.604, 13.317], [10.481, 10.294, 9.957], [4.227, 7.091, 6.859], [0.634, 2.072, 7.039], [2.06, 8.692, 7.34], [10.331, 7.213, 13.244], [2.976, 4.364, 15.627], [8.18, 5.815, 17.839], [4.96, 9.369, 13.197], [0.656, 2.626, 11.692], [8.027, 5.183, 14.125], [10.15, 5.696, 7.471], [8.785, 3.447, 16.498], [1.544, 3.213, 7.776], [5.978, 0.838, 9.618], [6.539, 0.26, 5.854], [0.088, 8.867, 9.173], [5.784, 6.479, 8.836], [7.687, 3.846, 7.984], [4.573, 2.698, 8.096], [4.873, 5.312, 12.488], [4.939, 7.17, 10.043], [0.469, 8.68, 7.591], [9.09, 5.178, 6.346], [4.43, 6.082, 11.138], [5.279, 3.87, 9.011], [4.918, 6.13, 13.907], [10.352, 9.984, 6.815], [3.188, 2.074, 11.329], [9.241, 8.773, 16.157], [9.738, 0.863, 8.946], [7.834, 4.23, 12.798], [5.798, 6.813, 7.229], [8.726, 5.712, 10.414], [4.536, 1.378, 9.052], [9.944, 0.983, 7.345], [3.575, 8.362, 7.677], [7.892, 8.457, 17.118], [6.461, 5.6, 6.4], [2.206, 2.238, 13.761], [6.073, 9.755, 7.07], [5.751, 0.205, 11.056], [9.519, 5.755, 8.964], [6.605, 8.215, 6.918], [3.15, 3.108, 7.436], [6.627, 10.364, 8.486], [1.504, 2.949, 9.364], [10.481, 7.232, 7.074], [4.766, 1.645, 21.508], [1.577, 5.139, 17.646], [1.264, 8.366, 22.898], [1.261, 9.62, 21.315], [6.565, 8.252, 19.468], [6.512, 5.782, 21.798], [1.355, 7.575, 17.769], [1.266, 6.895, 21.51], [6.512, 4.407, 23.268], [8.26, 9.622, 21.315], [10.013, 5.783, 21.798], [4.765, 3.115, 22.9], [2.59, 9.791, 17.422], [10.12, 1.19, 17.721], [8.419, 0.999, 14.193], [9.848, 8.098, 19.088], [8.263, 6.898, 21.508], [3.541, 3.267, 17.952], [3.033, 8.339, 19.543], [1.266, 4.369, 21.318], [6.418, 5.6, 19.635], [6.485, 10.797, 19.575], [4.808, 4.318, 19.215], [1.18, 9.244, 19.01], [3.175, 6.944, 18.112], [3.015, 1.967, 23.325], [3.013, 4.408, 23.276], [6.651, 0.872, 15.425], [8.127, 4.399, 19.286], [10.008, 1.968, 23.325], [3.015, 7.218, 23.326], [10.28, 9.76, 17.003], [9.175, 3.059, 18.109], [6.55, 7.034, 17.952], [1.417, 2.444, 16.892], [6.513, 9.658, 23.273], [8.264, 1.65, 21.499], [4.763, 6.897, 21.506], [9.783, 4.7, 16.24], [10.011, 0.532, 21.799], [2.895, 1.138, 17.874], [6.512, 7.216, 23.325], [10.013, 7.218, 23.324], [4.769, 9.621, 21.313], [4.76, 4.37, 21.317], [3.013, 0.532, 21.798], [3.359, 5.665, 19.612], [3.458, 0.554, 19.701], [1.262, 1.645, 21.515], [4.783, 9.57, 19.178], [4.765, 8.366, 22.898], [4.757, 1.893, 13.603], [3.014, 9.659, 23.267], [8.263, 3.116, 22.894], [6.615, 1.566, 17.589], [4.81, 8.108, 17.615], [8.263, 4.374, 21.312], [6.518, 1.965, 23.322], [8.262, 8.367, 22.899], [10.012, 4.41, 23.269], [6.516, 0.53, 21.797], [0.318, 4.071, 13.886], [9.716, 10.776, 19.657], [10.3, 6.277, 17.916], [8.255, 9.468, 19.194], [5.008, 5.561, 17.413], [1.263, 3.118, 22.902], [7.176, 3.415, 16.537], [3.014, 5.78, 21.802], [10.008, 9.66, 23.27], [9.855, 7.244, 15.975], [6.423, 3.06, 19.021], [9.893, 5.366, 19.65], [1.208, 0.835, 18.827], [6.284, 4.506, 12.37], [4.723, 0.166, 14.803], [5.038, 4.53, 15.316], [9.115, 8.441, 12.345], [4.901, 0.608, 17.521], [9.22, 2.02, 15.849], [8.938, 9.486, 14.739], [8.183, 0.469, 17.732], [9.896, 5.722, 14.451]]}, "run_times": ["melt and quench of 2 cells with the learned potential PET-MAD, 64 runs (155 atoms): 1,879 to 5,284 s each on 4 vCPUs (AMD EPYC, Intel Xeon).", "r²SCAN relaxation, 128 runs (155 atoms): 81 to 1,087 s each on 16 vCPUs (AMD EPYC, Intel Xeon).", "HSE06 single point, 4 runs (155 atoms): 502 to 830 s each on 16 vCPUs (AMD EPYC, Intel Xeon)."]}